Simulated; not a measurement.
{"formula": "MgZr2Cu3", "space_group": "P-3m1", "property": "Bader charges", "method": {"name": "r²SCAN, with Bader's analysis of the density", "program": "our DFT code", "known_error": "In our tests on over 100 crystals, our DFT code's and VASP's mean charges of an element differed by 0.01 e in the median, and by about 0.3 e at most, in perchlorates, where our DFT code's match a calculation with all the electrons."}, "notes": ["Sites are numbered by element in the order of the structure's list, and are given only where an element's atoms differ by 0.05 e or more.", "A Bader charge is not an oxidation state: in a salt it's usually smaller, and in an alloy it also counts how the atoms share the space.", "Our own script averages the atoms' charges, and gives any maximum of the density on a bond between two like atoms of a non-metal or metalloid to those atoms.", "Electrons between the atoms, as in an electride, count as an atom's unless the density has a maximum there.", "The remaining notes are on the crystal's structure and ground state.", "r²SCAN can give a metal moments that are too large, or that the real one lacks, and can choose the wrong order."], "values": {"mean_charges_e": {"Mg": 1.55, "Zr": 1.32, "Cu": -1.4}, "charges_of_unlike_sites_e": {"Zr1": 1.35, "Zr2": 1.28, "Zr3": 1.32, "Cu1": -1.46, "Cu2": -1.26, "Cu3": -1.47}, "mean_basin_volumes_Å3": {"Mg": 5.8, "Zr": 15.6, "Cu": 20.7}}, "structure": {"cell": {"a": 4.522, "c": 11.195}, "sites": [["Mg", "2d", "1/3", "2/3", 0.1642], ["Zr", "1a", 0, 0, 0], ["Zr", "1b", 0, 0, 0.5], ["Zr", "2d", "1/3", "2/3", 0.676], ["Cu", "2c", 0, 0, 0.2476], ["Cu", "2d", "1/3", "2/3", 0.415], ["Cu", "2d", "1/3", "2/3", 0.9207]], "relaxed_in": "r²SCAN", "starting_structure": "a calculated one from the Alexandria database"}, "ground_state": {"method": "r²SCAN", "program": "our DFT code", "energy_above_hull_meV_per_atom": 35, "magnetic_order": "antiferromagnetic"}, "run_times": {"this_property": ["Our DFT code, r²SCAN single point with Bader charges (24 atoms, 288 k-points, spin-polarised): 56 s on 16 vCPUs (AMD EPYC)."]}}